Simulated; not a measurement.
{"formula": "V6NiSb", "space_group": "Pm-3", "property": "magnetocrystalline anisotropy and orbital moments", "method": {"name": "r²SCAN with spin–orbit coupling, by second variation with a local stand-in for r²SCAN's exchange–correlation kernel in the spins' response", "program": "dft", "known_error": "We haven't tested its orbital moments against measurements."}, "notes": ["Orbital moments are means over a site's atoms, within atomic spheres, in second variation, and positive where parallel to the atom's spin.", "The finest k-mesh has 432 points, with 71 empty bands and a smearing of 0.1 eV.", "The remaining notes are on the crystal's structure and ground state.", "r²SCAN can give a metal moments that are too large, or that the real one lacks, and can choose the wrong order."], "structure": {"cell": {"a": 4.796}, "sites": [["V", "6f", 0.2359, 0, 0.5], ["Ni", "1a", 0, 0, 0], ["Sb", "1b", 0.5, 0.5, 0.5]], "relaxed_in": "r²SCAN", "starting_structure": "a calculated one from the Open Quantum Materials Database"}, "values": {"anisotropy_constant_MJ_per_m3": null, "spin_magnetisation_T": 0.4, "orbital_moments_μB": {"spins along a": {"V": -0.005, "Ni": 0.033}}}, "ground_state": {"method": "r²SCAN", "program": "dft", "energy_above_hull_meV_per_atom": 99, "magnetic_order": "ferromagnetic"}, "notes_on_the_results": {"notes": ["Spin–orbit coupling is added to the collinear state by second variation. In r²SCAN the spin moments within atomic spheres are V 0.42, Ni 0.54 μB.", "The crystal and its order are cubic, so to second order in the coupling no direction is favoured. The fourth-order constant that is left isn't calculated. In a metal it is usually some hundredths of a MJ/m³, but can be much more where an atom has a large orbital moment."]}, "run_times": {"this_property": ["r²SCAN single point with force-theorem magnetic anisotropy (8 atoms, 432 k-points, spin-polarised): 38 s on 4 vCPUs (AMD EPYC)."]}}